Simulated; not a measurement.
{"material": "perovskite PbTiO₃, as a (001) film at −1% biaxial strain", "wanted": "its permittivity, soft modes and gap, as a capacitor's dielectric", "series": ["perovskite ATiO₃, as a (001) film at −1% biaxial strain: A changes", "perovskite PbTiO₃, as a (001) film under biaxial strain: the strain changes"], "method": "Plane-wave PAW DFT in VASP 6.6.1 (a patched build, r10), at 0 K and without spin, in a neutral periodic cell, Pb₄Ti₄O₁₂. It has a cutoff of 600 eV, mostly the GW potentials, a correction for Pulay stress, and 16 k-points, moved a quarter of a step off Γ. The learned potential PET-MAD searched for distortions from 34 shaken starts, in 2 orientations, and PBEsol relaxed its lowest minimum. Each functional relaxed the atoms and the lattice itself, and went on downhill wherever a vibration at Γ was unstable, alone or with a strain, whose stiffness was taken from the learned potential. So only distortions with this cell's period were tried. The film is a bulk cell with no surfaces, which can stretch and shear out of its plane. Its strain is counted from the stress-free cell's lattice in the same functional, made cubic at its own volume, and is positive in tension. Force constants are by central differences: along all 57 directions in PBEsol, and along the soft and polar ones (16 in r²SCAN+rVV10 and 14 in the LDA) in the others, with PBEsol's between the rest. Optical permittivities and Born charges are by perturbation theory, which VASP doesn't have for meta-GGAs. So each permittivity that is labelled r²SCAN+rVV10 has that functional's structure and forces, but PBEsol's optical part and Born charges on that structure. For fields of 1 MV/cm, the atoms are relaxed at fixed strain under the field's forces on their zero-field Born charges, with the symmetry that the field leaves. Gaps are on a finer mesh through Γ. A hybrid's is for the r²SCAN+rVV10 structure, as PBEsol's gap there plus the hybrid's change from it on a coarse mesh. The dielectric-dependent hybrid is PBE0 with its share of exact exchange set to 1 over PBEsol's mean optical permittivity there.", "definitions": "Permittivities are relative and at fixed strain, for one domain with classical ions at 0 K, and have no part from moving walls, hopping defects or carriers. a, b and c are the conventional axes of the ideal perovskite structure, as this cell deforms them. Where it shears them, values along a, b and c are along the three perpendicular directions that lie nearest to them. A mean is a third of the trace. A numerical range is for every force constant being 0.1 eV/Å² stiffer or softer, and a permittivity is given as over a value where a direction that carries a dipole is too flat to resolve. The permittivity between two fields is the change in electric displacement over the change in field, each applied to the relaxed cell. An axis's soft mode is the lowest transverse vibration that gives at least a tenth of the ions' permittivity along it, or else the one that gives most. Where several give about a tenth, a slight change in the forces can change which that is. Even with no strain, a film's plane can split equal vibrations, and so their share. A negative frequency is an imaginary one. A polar distortion is one that allows a polarisation which the ions on their ideal sites wouldn't, and may be only a dopant's off-centring. Shifts are from the nearest ideal sites, less the anions' mean shift. Their polarisation has no part from the electrons, and includes that of the atoms that move around a dopant or vacancy, which isn't ferroelectricity. Space groups hold within 0.012 Å, and coordinations are Hoppe's effective ones. A cell's framework is the bonds of the cations on Ti's sites, up to 1.3 times each one's mean length. The cell counts as its phase while it keeps most of the ideal framework's bonds, gains few others, and keeps roughly its shape, so it may be tilted, distorted, or rebuilt around a dopant.", "known_errors": ["Against measurements, where the first method is judged by marks that were set beforehand. In these checks alone, a cell with any polar distortion counts as having a 1/ε of 0, since none of the measured crystals is ferroelectric.", "1/ε of titanates and KTaO₃ at room temperature, in r²SCAN+rVV10, PBEsol and the LDA: 5 values are off by a mean 46%, 61% and 32%, or with signs −43%, −61% and −12% (mark 20%). That misses. Scored again afterwards, with each polar cell's own permittivity: 5 values are off by a mean 36%, 42% and 32%, or with signs −33%, −41% and −12%.", "1/ε of rutile, titanates and BaZrO₃ under 50 K, in r²SCAN+rVV10, PBEsol and the LDA: 6 values are off by a mean 32%, 49% and 31%, or with signs −27%, −49% and −2.7% (mark 20%). That misses.", "1/ε between undoped oxides or their axes, in r²SCAN+rVV10, PBEsol and the LDA: 20 changes are off by 23%, 24% and 26% of their mean size (mark 50%); the sign is right in 20, 20 and 20 of 20 (mark 80%). That passes. Scored again afterwards, with each polar cell's own permittivity: 20 changes are off by 24%, 26% and 26% of their mean size; the sign is right in 20, 19 and 20 of 20.", "Whether a crystal, alloy or strained film is ferroelectric when cold, in r²SCAN+rVV10, PBEsol and the LDA: it's right in 17, 15 and 17 of 19 (mark 80%). That passes.", "Anatase's soft mode under strain, with no measurement on strained rutile, in r²SCAN+rVV10, PBEsol and the LDA: 3 changes are off by 113%, 121% and 62% of their mean size (mark 50%); the sign is right in 3, 3 and 3 of 3 (mark 100%). That misses.", "SrTiO₃'s permittivity between ±1 MV/cm at room temperature, from a fit that is probably extrapolated, and which of two directions in rutile a field lowers more, in r²SCAN+rVV10, PBEsol and the LDA: 1 value is off by 39%, 54% and 17%, or with signs 39%, 54% and 17% (mark 30%); the sign is right in 1, 1 and 1 of 1 (mark 100%). That misses.", "Undoped oxides' soft modes at room temperature, in r²SCAN+rVV10, PBEsol and the LDA: 11 values are off by a mean 17%, 27% and 15%, or with signs −14%, −27% and −9% (mark 15%). That misses.", "Lattice constants from rutile to RuO₂, IrO₂ and SnO₂, in r²SCAN+rVV10, PBEsol and the LDA: 6 changes are off by 10%, 17% and 16% of their mean size (mark 20%); the sign is right in 6, 6 and 6 of 6 (mark 100%). That passes.", "Undoped oxides' lattice constants at room temperature, in r²SCAN+rVV10, PBEsol and the LDA: 12 values are off by a mean 0.2%, 0.3% and 1.2%, or with signs −0.2%, −0.3% and −1.2% (mark 0.5%). That passes.", "Undoped oxides' optical permittivity, which for the first method is PBEsol's on its structure, in r²SCAN+rVV10, PBEsol and the LDA: 7 values are off by a mean 15%, 16% and 15%, or with signs 15%, 16% and 15% (mark 10%). That misses.", "Undoped oxides' gaps, mostly optical ones, in HSE06, the dielectric-dependent hybrid, r²SCAN+rVV10, PBEsol and the LDA: 18 values are off by a mean 8%, 6%, 29%, 42% and 40%, or with signs −2.6%, 3.0%, −29%, −42% and −40% (mark 10%); 11 changes are off by 38%, 20%, 38%, 48% and 43% of their mean size (mark 50%); the sign is right in 10, 11, 10, 9 and 10 of 11 (mark 80%). That passes.", "A ferroelectric cell's permittivity is that of one frozen domain. So a dopant or strain that makes it more polar can lower it here, and yet raise it at room temperature, by bringing the Curie point nearer. No such permittivity has a check against measurements.", "A finer k-mesh moved a soft mode's force constant by up to 0.1 eV/Å² in rutile, anatase and SrTiO₃, which is about 3% of a permittivity of 100, and 30% of one of 1,000. Equivalent axes can differ by as much. Four cases were repeated whole on finer meshes, which moved their gaps by under 1%.", "In the first 63 repeats in Quantum ESPRESSO, with other potentials, PBEsol's 1/ε differed by a median 3%. Soft crystals differed more: KTaO₃'s permittivity was about 330 here and 2,500 there, and BaO's 109 and 75.", "The learned potential slightly favours polar forms. Of the first 135 cells that were searched again from another seed, two ended lower, by 1 and 4 meV per formula unit. "], "doubts": ["Some of these results are doubtful; see the notes after them."], "static_permittivity_normal_to_the_film": {"r²SCAN+rVV10": 29.8, "PBEsol": 173, "LDA": 35.5}, "static_permittivity_along_a_b_c": {"r²SCAN+rVV10": [410, 410, 29.8], "PBEsol": [247, 247, 171], "LDA": [319, 319, 35.5]}, "mean_static_permittivity": {"r²SCAN+rVV10": 283, "PBEsol": 222, "LDA": 225}, "principal_static_permittivities": {"r²SCAN+rVV10": [29.8, 410, 410], "PBEsol": [37.0, 299, 329], "LDA": [35.5, 319, 319]}, "optical_permittivity_along_a_b_c": {"PBEsol on the r²SCAN+rVV10 structure": [7.53, 7.53, 7.07], "PBEsol": [7.55, 7.55, 7.49], "LDA": [7.73, 7.73, 7.25]}, "normal to the film": {"static_permittivity's_numerical_range": {"r²SCAN+rVV10": [29.4, 30.2], "PBEsol": [151, 203], "LDA": [35.0, 36.1]}, "permittivity_between_fields_of_±1_MV_per_cm": {"r²SCAN+rVV10": 29.8, "PBEsol": 206, "LDA": 35.6}, "polarisation_gained_in_each_field_uC_per_cm2": {"r²SCAN+rVV10": [2.63, 2.47], "PBEsol": [23.54, 12.78], "LDA": [3.19, 2.94]}, "energy_stored_in_each_field_J_per_cm3": {"r²SCAN+rVV10": [1.33, 1.21], "PBEsol": [14.09, 5.96], "LDA": [1.61, 1.45]}}, "soft_mode_along_a_b_c_per_cm": {"r²SCAN+rVV10": [59, 59, 140], "PBEsol": [53, 53, 54], "LDA": [63, 63, 136]}, "its_share_of_the_ions'_permittivity": {"r²SCAN+rVV10": [0.88, 0.88, 0.59], "PBEsol": [0.6, 0.6, 0.83], "LDA": [0.85, 0.85, 0.6]}, "the_cell's_lowest_and_highest_optical_vibration_per_cm": {"PBEsol": [43, 792]}, "gap_eV": {"r²SCAN+rVV10": 2.04, "PBEsol": 2.1, "LDA": 1.54, "HSE06": 2.94, "dielectric-dependent hybrid": 2.77}, "dielectric-dependent_hybrid's_share_of_exact_exchange": 0.136, "space_group": {"r²SCAN+rVV10": "P4mm, with a polar distortion", "PBEsol": "Cm, with a polar distortion", "LDA": "P4mm, with a polar distortion"}, "a_b_c_A": {"r²SCAN+rVV10": [3.946, 3.946, 4.056], "PBEsol": [3.951, 3.951, 3.962], "LDA": [3.884, 3.884, 4.008]}, "angles_deg": {"r²SCAN+rVV10": [90.0, 90.0, 90.0], "PBEsol": [90.6, 90.6, 90.0], "LDA": [90.0, 90.0, 90.0]}, "volume_per_formula_unit_A3": {"r²SCAN+rVV10": 63.17, "PBEsol": 61.84, "LDA": 60.45}, "mean_polar_shift_of_Ti_along_a_b_c_A": {"r²SCAN+rVV10": [0.0, 0.0, -0.274], "PBEsol": [0.127, 0.127, -0.168], "LDA": [0.0, 0.0, -0.251]}, "polarisation_of_the_ions'_shifts_by_formal_charges_uC_per_cm2": {"r²SCAN+rVV10": 49.9, "PBEsol": 44.5, "LDA": 47.2}, "mean_angle_at_the_anions_that_join_octahedra_deg": {"r²SCAN+rVV10": 169.1, "PBEsol": 167.8, "LDA": 169.6}, "saddles_that_it_left": {"PBEsol": ["Pm, with a vibration of 15i per cm, for a gain of 2.05 meV per formula unit"]}, "as_a_film": {"normal_along_a_b_c": [0.0, 0.0, 1.0], "mean_stress_in_the_plane_GPa": {"r²SCAN+rVV10": 3.5, "PBEsol": 0.9, "LDA": 1.5}, "energy_over_the_stress-free_cell_meV_per_formula_unit": {"r²SCAN+rVV10": 23.5, "PBEsol": 28.0, "LDA": 3.7}}, "what_explains_them_in_r²SCAN+rVV10": {"by_element": {"Pb": {"mean_bond_A": 2.67, "shortest_bond_A": 2.529, "coordination": 8.7, "largest_shift_A": 0.44, "mean_PBEsol_born_charge_along_a_b_c_e": [3.75, 3.75, 3.48]}, "Ti": {"mean_bond_A": 1.939, "shortest_bond_A": 1.774, "coordination": 5.0, "largest_shift_A": 0.27, "mean_PBEsol_born_charge_along_a_b_c_e": [6.23, 6.23, 5.56]}, "O": {"largest_shift_A": 0.02, "mean_PBEsol_born_charge_along_a_b_c_e": [-3.33, -3.33, -3.01]}}, "framework's_bonds": {"ideal": 24, "lost": 0, "new": 0}, "valence_edge": {"over_the_mean_potential_at_the_oxygen_cores_eV": 122.87, "elements'_shares": {"O": 0.66, "Pb": 0.33}}, "conduction_edge": {"over_the_mean_potential_at_the_oxygen_cores_eV": 124.91, "elements'_shares": {"Ti": 0.98}}}, "changes": {"from": "perovskite PbTiO₃, as a (001) film at 0% biaxial strain", "1000 over the static permittivity normal to the film": {"r²SCAN+rVV10": 31.0, "PBEsol": 2.8, "LDA": 27.4, "methods_agree_on_the_sign": "yes"}, "1000 over the mean static permittivity": {"r²SCAN+rVV10": 0.5, "PBEsol": 1.0, "LDA": 2.9, "methods_agree_on_the_sign": "yes"}, "the permittivity between fields of ±1 MV/cm normal to the film": {"r²SCAN+rVV10": -267.2, "PBEsol": -61.0, "LDA": -393.4, "methods_agree_on_the_sign": "yes"}, "the gap, in eV": {"r²SCAN+rVV10": -0.22, "PBEsol": 0.19, "LDA": -0.17, "HSE06": -0.18, "dielectric-dependent hybrid": -0.18, "methods_agree_on_the_sign": "no"}}, "r²SCAN+rVV10_structure": {"cell_A": [[3.946, 3.946, -0.001], [3.946, -3.946, 0.0], [-0.001, -0.001, -8.113]], "fractional_positions": {"Pb": "0.0000 0.0000 0.5363; 0.0000 0.0000 0.0363; 0.5000 0.5000 0.5363; 0.5000 0.5000 0.0363", "Ti": "0.0000 0.5000 0.7663; 0.0000 0.5000 0.2663; 0.5000 0.0000 0.7663; 0.5000 0.0000 0.2663", "O": "0.0000 0.5000 0.4850; 0.0000 0.5000 0.9850; 0.2500 0.2500 0.7312; 0.5000 0.0000 0.4850; 0.2500 0.2500 0.2312; 0.5000 0.0000 0.9850; 0.2500 0.7500 0.7312; 0.2500 0.7500 0.2312; 0.7500 0.2500 0.7312; 0.7500 0.7500 0.7312; 0.7500 0.2500 0.2312; 0.7500 0.7500 0.2312"}}, "notes_on_the_results": {"doubts": ["The functionals differ more than twofold on the static permittivity normal to the film.", "The functionals end in different space groups, which adds to their differences.", "In PBEsol a field of 1 MV/cm polarises it over 50% more than its static permittivity would, so it's probably driven into or near another form, and may not come back.", "In r²SCAN+rVV10, PBEsol and the LDA the cell is polar, so its permittivity may be a frozen ferroelectric's, and far from that at room temperature."]}, "run_times": ["a search with the learned potential PET-MAD, 2 runs (20 atoms): 76 to 125 s each on 16 vCPUs (AMD EPYC).", "PBEsol relaxation in VASP, 5 runs (20 atoms): 95 to 807 s each on 16 vCPUs (AMD EPYC).", "PBEsol forces on displaced atoms in VASP, 5 runs (20 atoms): 841 to 1,348 s each on 16 vCPUs (AMD EPYC, Intel Xeon).", "r²SCAN+rVV10 relaxation in VASP, 4 runs (20 atoms): 903 to 1,291 s each on 16 vCPUs (AMD EPYC, Intel Xeon).", "PBEsol permittivity and Born charges by perturbation theory in VASP, 3 runs (20 atoms): 789 to 1,710 s each on 16 vCPUs (AMD EPYC, Intel Xeon).", "r²SCAN+rVV10 forces on displaced atoms in VASP, 4 runs (20 atoms): 616 to 730 s each on 16 vCPUs (AMD EPYC, Intel Xeon).", "r²SCAN+rVV10 relaxation under constant forces in VASP, 2 runs (20 atoms): 667 to 792 s each on 16 vCPUs (AMD EPYC).", "r²SCAN+rVV10 levels on a fine mesh in VASP (20 atoms): 544 s on 16 vCPUs (AMD EPYC).", "PBEsol relaxation under constant forces in VASP, 2 runs (20 atoms): 315 to 556 s each on 16 vCPUs (AMD EPYC).", "PBEsol levels on a fine mesh in VASP, 3 runs (20 atoms): 129 to 194 s each on 16 vCPUs (AMD EPYC, Intel Xeon).", "LDA relaxation in VASP, 2 runs (20 atoms): 552 to 854 s each on 16 vCPUs (AMD EPYC).", "LDA forces on displaced atoms in VASP, 2 runs (20 atoms): 281 to 1,448 s each on 16 vCPUs (AMD EPYC).", "LDA permittivity and Born charges by perturbation theory in VASP (20 atoms): 854 s on 16 vCPUs (AMD EPYC).", "LDA relaxation under constant forces in VASP, 2 runs (20 atoms): 132 to 248 s each on 16 vCPUs (AMD EPYC, Intel Xeon).", "LDA levels on a fine mesh in VASP (20 atoms): 196 s on 16 vCPUs (AMD EPYC).", "HSE06 single point in VASP, 2 runs (20 atoms): 403 to 578 s each on 32 vCPUs (AMD EPYC, Intel Xeon).", "dielectric-dependent hybrid single point in VASP (20 atoms): 584 s on 32 vCPUs (AMD EPYC)."]}